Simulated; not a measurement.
{"formula": "Ca2Fe3Al9", "space_group": "C2/c", "property": "Bader charges", "method": {"name": "r²SCAN, with Bader's analysis of the density", "program": "our DFT code", "known_error": "In our tests on over 100 crystals, our DFT code's and VASP's mean charges of an element differed by 0.01 e in the median, and by about 0.3 e at most, in perchlorates, where our DFT code's match a calculation with all the electrons."}, "notes": ["Sites are numbered by element in the order of the structure's list, and are given only where an element's atoms differ by 0.05 e or more.", "A Bader charge is not an oxidation state: in a salt it's usually smaller, and in an alloy it also counts how the atoms share the space.", "Our own script averages the atoms' charges, and gives any maximum of the density on a bond between two like atoms of a non-metal or metalloid to those atoms.", "Electrons between the atoms, as in an electride, count as an atom's unless the density has a maximum there.", "The remaining notes are on the crystal's structure and ground state.", "r²SCAN puts the magnetic metals Cr, Fe and Co too low in energy beside many of their compounds, so one that has been made can seem unstable, most of all where that element is among its competing phases.", "r²SCAN can give a metal moments that are too large, or that the real one lacks, and can choose the wrong order."], "values": {"mean_charges_e": {"Ca": 1.28, "Fe": -2.35, "Al": 0.5}, "charges_of_unlike_sites_e": {"Al1": 0.23, "Al2": 0.64, "Al3": 0.65, "Al4": 0.26, "Al5": 0.6}, "mean_basin_volumes_Å3": {"Ca": 13.2, "Fe": 25.2, "Al": 14.8}}, "structure": {"cell": {"a": 13.032, "b": 7.461, "c": 10.588, "beta": 114.17}, "sites": [["Ca", "8f", 0.1693, 0.082, 0.2496], ["Fe", "4c", 0.25, 0.25, 0], ["Fe", "8f", 0.0854, 0.2427, 0.5018], ["Al", "4e", 0, 0.3683, 0.25], ["Al", "8f", 0.0622, 0.0893, 0.933], ["Al", "8f", 0.0969, 0.4176, 0.0482], ["Al", "8f", 0.1043, 0.3148, 0.7494], ["Al", "8f", 0.2241, 0.4205, 0.4354]], "relaxed_in": "r²SCAN", "starting_structure": "a calculated one from the Alexandria database"}, "ground_state": {"method": "r²SCAN", "program": "our DFT code", "energy_above_hull_meV_per_atom": 97, "magnetic_order": "ferrimagnetic"}, "run_times": {"this_property": ["Our DFT code, r²SCAN single point with Bader charges (28 atoms, 192 k-points, spin-polarised): 3.5 min on 16 vCPUs (Intel Xeon)."]}}